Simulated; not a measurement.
{"formula": "Hf3Mn2Co", "space_group": "Pmmm", "property": "Bader charges", "method": {"name": "r²SCAN, with Bader's analysis of the density", "program": "our DFT code", "known_error": "In our tests on over 100 crystals, our DFT code's and VASP's mean charges of an element differed by 0.01 e in the median, and by about 0.3 e at most, in perchlorates, where our DFT code's match a calculation with all the electrons."}, "notes": ["Sites are numbered by element in the order of the structure's list, and are given only where an element's atoms differ by 0.05 e or more.", "A Bader charge is not an oxidation state: in a salt it's usually smaller, and in an alloy it also counts how the atoms share the space.", "Our own script averages the atoms' charges, and gives any maximum of the density on a bond between two like atoms of a non-metal or metalloid to those atoms.", "Electrons between the atoms, as in an electride, count as an atom's unless the density has a maximum there.", "The values leave out spin–orbit coupling.", "The remaining notes are on the crystal's structure and ground state.", "r²SCAN puts the magnetic metals Cr, Fe and Co too low in energy beside many of their compounds, so one that has been made can seem unstable, most of all where that element is among its competing phases.", "r²SCAN can give a metal moments that are too large, or that the real one lacks, and can choose the wrong order."], "structure": {"cell": {"a": 3.186, "b": 6.399, "c": 9.528}, "sites": [["Hf", "2m", 0, 0.2321, 0], ["Hf", "4u", 0, 0.2459, 0.3331], ["Mn", "2s", 0.5, 0, 0.1731], ["Mn", "2t", 0.5, 0.5, 0.1531], ["Co", "1d", 0.5, 0, 0.5], ["Co", "1h", 0.5, 0.5, 0.5]], "relaxed_in": "r²SCAN", "starting_structure": "a calculated one from the Alexandria database"}, "values": {"mean_charges_e": {"Hf": 1.15, "Mn": -1.07, "Co": -1.31}, "charges_of_unlike_sites_e": {"Hf1": 1.06, "Hf2": 1.19, "Mn1": -1.23, "Mn2": -0.9}, "mean_basin_volumes_Å3": {"Hf": 14.8, "Mn": 17.4, "Co": 17.9}}, "ground_state": {"method": "r²SCAN", "program": "our DFT code", "energy_above_hull_meV_per_atom": 96, "magnetic_order": "ferrimagnetic"}, "notes_on_the_results": {"notes": ["The remaining notes are on the crystal's structure and ground state.", "The crystal's relaxation began in space group P4/mmm with 6 atoms in the primitive cell, and didn't keep that symmetry."]}, "run_times": {"this_property": ["Our DFT code, r²SCAN single point with Bader charges (12 atoms, 480 k-points, spin-polarised): 88 s on 16 vCPUs (AMD EPYC)."]}}